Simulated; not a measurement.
{"formula": "Ag(NO3)2", "space_group": "C2/c", "property": "a calculation that gave no result", "of": {"calculation": "a fit to the energies of spin orders", "settings": {"transition": "Néel"}}, "method": {"name": "a fit to the energies of spin orders, for the crystal as relaxed in r²SCAN+rVV10", "program": "The DFT code for the ground state"}, "notes": ["The remaining notes are on the crystal's structure and ground state.", "A non-collinear magnetic order, of which none was calculated, may be lower.", "Without a U, the gap in r²SCAN+rVV10 of a compound with moments on an open d shell can be several times too narrow.", "r²SCAN+rVV10 can choose the wrong magnetic order, or give one to a crystal that really has none."], "caution": "The crystal's structure or ground state is in some doubt; see the notes after the results.", "structure": {"cell": {"a": 8.279, "b": 9.443, "c": 7.256, "beta": 120.66}, "sites": [["Ag", "4e", 0, 0.0916, 0.25], ["N", "8f", 0.2396, 0.3442, 0.2069], ["O", "8f", 0.1246, 0.0755, 0.6604], ["O", "8f", 0.1449, 0.3715, 0.0185], ["O", "8f", 0.2212, 0.237, 0.2975]], "relaxed_in": "r²SCAN+rVV10", "starting_structure": "a calculated one from the Alexandria database"}, "ground_state": {"method": "r²SCAN+rVV10", "program": "dft", "energy_above_hull_meV_per_atom": 52, "magnetic_order": "antiferromagnetic"}, "notes_on_the_results": {"notes": ["The calculation in r²SCAN+rVV10 gave no ordering temperature. The couplings were to be fitted to the energies of collinear orders. 16 runs were made, in cells of up to 36 atoms, of which 6 are left out, for moments that changed their sizes or directions. The k-meshes have 40 to 80 points. That leaves too few to fix the couplings, so there are no values. Spins that turn over or change size with their order don't follow a Heisenberg model.", "The remaining notes are on the crystal's structure and ground state.", "The crystal's strongest bonds, judged by their lengths, formed layers before its relaxation, and now form a three-dimensional network.", "The crystal lies 52 meV per atom above another structure of this formula, one built by analogy with a form of PdN₂O₆, in space group P2_1/c."]}, "run_times": {"this_calculation": ["r²SCAN+rVV10 single point, 25 runs (spin-polarised): from 9 s (18 atoms, 80 k-points) to 60 s (36 atoms, 45 k-points) on 16 vCPUs (AMD EPYC), summing to 8.8 min."]}}